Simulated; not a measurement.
{"formula": "YPdPt2Ga2", "space_group": "P-3m1", "property": "plasma frequency and Fermi velocity", "method": {"name": "r²SCAN", "program": "The DFT code and BoltzTraP2 26.3.1", "known_error": "In our tests on 28 metals, its plasma frequencies missed the measured ones by 13% in the median and were mostly too high, most of all in the magnets Fe and FeSn, at 1.7 and 2.6 times the measured."}, "notes": ["BoltzTraP2 interpolated the bands from 238 irreducible k-points. The sums over the Fermi surface are at 300 K, without spin–orbit coupling. The plasma frequency is Drude's, unscreened. All electrons are taken to have one mean free path λ, which isn't calculated. Correlations that make electrons heavier are left out."], "structure": {"cell": {"a": 4.334, "c": 6.422}, "sites": [["Y", "1a", 0, 0, 0], ["Pd", "1b", 0, 0, 0.5], ["Pt", "2d", "1/3", "2/3", 0.2773], ["Ga", "2d", "1/3", "2/3", 0.6869]], "relaxed_in": "r²SCAN", "starting_structure": "a calculated one from the Alexandria database"}, "values": {"plasma_frequency_eV": 5.89, "rms_fermi_velocity_1e5_m_per_s": 7.71, "resistivity_times_mean_free_path_1e-16_ohm_m2": 12.0, "lowest_plasma_frequency_eV": 4.32, "highest_plasma_frequency_eV": 6.53, "resistivity_times_mean_free_path_along_best_axis_1e-16_ohm_m2": 10.0, "resistivity_times_mean_free_path_along_worst_axis_1e-16_ohm_m2": 20.2}, "ground_state": {"method": "r²SCAN", "program": "dft", "energy_above_hull_meV_per_atom": 0, "magnetic_order": "none"}, "notes_on_the_results": {"notes": ["The plasma frequency is 6.53 eV in the ab plane and 4.32 along c, with a root mean square of 5.89. On their own k-mesh, these sums have 0.39 states per eV and atom at the Fermi level.", "The resistivity times λ is 10.0 × 10⁻¹⁶ Ω m² in the ab plane and 20.2 along c, with a harmonic mean of 12.0."]}, "run_times": {"this_property": ["r²SCAN single point with band energies, 3 runs (6 atoms, 450 k-points): from 15 s (bands at 98 k-points) to 28 s (bands at 238 k-points) on 4 vCPUs (AMD EPYC), summing to 67 s.", "BoltzTraP2, band interpolation and Boltzmann transport, 2 runs (6 atoms, 4 bands): 11 s (98 irreducible k-points) and 11 s (238 irreducible k-points) on 4 vCPUs (Intel Xeon).", "Together these used 5.9 vCPU-minutes."]}}